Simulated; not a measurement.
{"formula": "Ni2RuS4", "space_group": "Imma", "property": "band gap", "method": {"name": "HSE06, without phonons or spin–orbit coupling", "program": "dft", "known_error": "In our tests HSE06 left no gap in two magnets that are measured to have one of about 1 eV or more."}, "notes": ["The calculation keeps the crystal's symmetry, so it could miss a gap that needs orbitals or charges to order, or atoms to pair.", "Spin–orbit coupling, which is left out, can open a gap in a partly filled 4d or 5d shell.", "An atomic sphere holds only a third to three quarters of a 4d or 5d ion's spin.", "The remaining notes are on the crystal's structure and ground state.", "r²SCAN can give a metal moments that are too large, or that the real one lacks, and can choose the wrong order."], "caution": "Some of these results are doubtful; see the notes after them.", "structure": {"cell": {"a": 6.579, "b": 6.843, "c": 9.623}, "sites": [["Ni", "4a", 0, 0, 0], ["Ni", "4e", 0, 0.25, 0.6279], ["Ru", "4c", 0.25, 0.25, 0.25], ["S", "8h", 0, 0.0048, 0.2395], ["S", "8i", 0.2358, 0.25, 0.0047]], "relaxed_in": "r²SCAN", "starting_structure": "a calculated one from the Alexandria database"}, "values": {"band_gap_eV": 0.0, "sizes_of_the_largest_moments_within_atomic_spheres_μB": {"Ni": 1.25, "Ru": 0.87, "S": 0.14}}, "ground_state": {"method": "r²SCAN", "program": "dft", "energy_above_hull_meV_per_atom": 96, "band_gap_eV": 0.0, "magnetic_order": "ferrimagnetic", "kind_of_order_is_decided_in_this_method": false}, "notes_on_the_results": {"notes": ["It isn't counted as a half-metal in HSE06: the majority spin has a gap of 1.64 eV, but the Fermi level lies at or beyond its lower edge.", "The moments change markedly in HSE06: one on Ni is 1.25 μB, against 0.27 μB in r²SCAN.", "HSE06's run for the gap ends with other moments than the ground state's: the net moment per formula unit goes from 0.84 to 1.99 μB.", "The remaining notes are on the crystal's structure and ground state.", "The magnetic order is undecided, since the lowest states are too close to rank with confidence.", "The ground state leaves out spin–orbit coupling, which is strong on Ru, and can change or remove the moments, and with them the order and any gap."]}, "run_times": {"this_property": ["HSE06 single point with band energies, 2 runs (14 atoms, 4×4×4 k-mesh, bands at 4 k-points, spin-polarised): 2.2 to 2.4 min each on 16 vCPUs (Intel Xeon).", "PBEsol+U single point, 8 runs (14 atoms, 16 k-points, spin-polarised): 8 to 17 s each on 4 vCPUs (Intel Xeon), summing to 1.7 min.", "PBEsol+U search for the lowest filling of the orbitals (14 atoms, 16 k-points, spin-polarised, light settings): 31 s on 4 vCPUs (Intel Xeon).", "Together these used 82 vCPU-minutes."]}}